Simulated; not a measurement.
{"formula": "C20H20Br2CuN4O4", "space_group": "P-1", "property": "Bader charges", "method": {"name": "r²SCAN+rVV10, with Bader's analysis of the density", "program": "our DFT code", "known_error": "In our tests on over 100 crystals, our DFT code's and VASP's mean charges of an element differed by 0.01 e in the median, and by about 0.3 e at most, in perchlorates, where our DFT code's match a calculation with all the electrons."}, "notes": ["Sites are numbered by element in the order of the structure's list, and are given only where an element's atoms differ by 0.05 e or more.", "A Bader charge is not an oxidation state: in a salt it's usually smaller, and in an alloy it also counts how the atoms share the space.", "Our own script averages the atoms' charges, and gives any maximum of the density on a bond between two like atoms of a non-metal or metalloid to those atoms.", "The remaining notes are on the crystal's structure and ground state.", "r²SCAN binds monovalent Cu in oxides too weakly against divalent Cu and the metal, by about 0.1 eV for each Cu atom in our test against measurement. So it makes Cu₂O unstable against CuO and Cu, though the real one is stable. r²SCAN binds monovalent Cu in halides too weakly against divalent Cu and the metal, by 0.3 to 0.5 eV for each Cu atom in our tests against measurement. So it makes the real CuCl, CuBr and CuI unstable, and halides with less Cu too stable.", "Without a U, the gap in r²SCAN+rVV10 of a compound with moments on an open d shell can be several times too narrow.", "r²SCAN+rVV10 can choose the wrong magnetic order, or give one to a crystal that really has none."], "structure": {"cell": {"a": 7.719, "b": 8.276, "c": 9.03, "alpha": 68.16, "beta": 85.8, "gamma": 72.21}, "sites": [["N", "2i", 0.1141, 0.6644, 0.5339], ["N", "2i", 0.2338, 0.4771, 0.7705], ["H", "2i", 0.025, 0.7291, 0.7409], ["H", "2i", 0.07, 0.2162, 0.6629], ["H", "2i", 0.0972, 0.0925, 0.5349], ["H", "2i", 0.087, 0.9043, 0.333], ["H", "2i", 0.1971, 0.4987, 0.9927], ["H", "2i", 0.2288, 0.5679, 0.2587], ["H", "2i", 0.4012, 0.338, 0.9774], ["H", "2i", 0.4019, 0.9411, 0.4354], ["H", "2i", 0.4602, 0.2668, 0.2975], ["H", "2i", 0.4904, 0.8645, 0.1965], ["Cu", "1a", 0, 0, 0], ["C", "2i", 0.0019, 0.8252, 0.4092], ["C", "2i", 0.1136, 0.6367, 0.6888], ["C", "2i", 0.1708, 0.2378, 0.0137], ["C", "2i", 0.2393, 0.5149, 0.5122], ["C", "2i", 0.256, 0.393, 0.9429], ["C", "2i", 0.288, 0.4739, 0.376], ["C", "2i", 0.3166, 0.3949, 0.664], ["C", "2i", 0.418, 0.307, 0.3992], ["C", "2i", 0.4482, 0.229, 0.687], ["C", "2i", 0.503, 0.8119, 0.4488], ["O", "2i", 0.077, 0.2166, 0.9156], ["O", "2i", 0.198, 0.147, 0.1584], ["Br", "2i", 0.2776, 0.833, 0.916]], "relaxed_in": "r²SCAN+rVV10", "starting_structure": "a measured one from the Crystallography Open Database"}, "values": {"mean_charges_e": {"N": -1.35, "H": 0.11, "Cu": 1.02, "C": 0.42, "O": -1.25, "Br": -0.59}, "charges_of_unlike_sites_e": {"H1": 0.24, "H2": 0.11, "H3": 0.06, "H4": 0.1, "H5": 0.1, "H6": 0.1, "H7": 0.13, "H8": 0.07, "H9": 0.09, "H10": 0.12, "C1": 0.29, "C2": 1.1, "C3": 1.75, "C4": 0.37, "C5": 0.3, "C6": 0.0, "C7": 0.38, "C8": -0.03, "C9": 0.02, "C10": -0.03, "O1": -1.22, "O2": -1.27}, "mean_basin_volumes_Å3": {"N": 11.2, "H": 6.0, "Cu": 12.5, "C": 9.4, "O": 16.2, "Br": 38.3}}, "ground_state": {"method": "r²SCAN+rVV10", "program": "our DFT code", "energy_above_hull_meV_per_atom": 206, "magnetic_order": "antiferromagnetic"}, "notes_on_the_results": {"notes": ["The remaining notes are on the crystal's structure and ground state.", "Its volume ends 5% smaller than in the measured structure from which it began. The calculation leaves out thermal and zero-point expansion.", "The spins lie 7.7 Å or more apart and hardly couple, so they would be paramagnetic at all but the lowest temperatures."]}, "run_times": {"this_property": ["Our DFT code, r²SCAN+rVV10 single point with Bader charges (102 atoms, 48 k-points, spin-polarised): 2.4 min on 16 vCPUs (AMD EPYC)."]}}